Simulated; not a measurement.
{"formula": "LaBr2Cl", "space_group": "P2_1/m", "property": "spin–orbit splittings at the band edges", "method": {"name": "r²SCAN with spin–orbit coupling", "program": "dft", "known_error": "In our tests on 11 semiconductors with no atom heavier than tellurium, r²SCAN's split-off energies were typically 5% under the measured ones (in Carrier and Wei, arXiv:cond-mat/0403409), while its gaps are usually too narrow, and its spin splittings have had only one test against measurement (Sakano et al., arXiv:1205.3005)."}, "notes": ["The bands, and so the gap, were made self-consistent with spin–orbit coupling, with no atom moved.", "The crystal has an inversion, which with time reversal keeps every level twofold, so no band's spins are split.", "Coordinates of k are in the reciprocal axes of the conventional cell.", "The remaining notes are on the crystal's structure and ground state.", "The gap of a halide in r²SCAN+rVV10 is typically 25 to 35% too narrow, by our tests."], "values": {"r²SCAN_gap_without_the_coupling_eV": 3.72, "r²SCAN_gap_with_the_coupling_eV": 3.57, "valence_top_at": "Γ", "conduction_bottom_at": "near k = (0, 0.42, 0)", "valence_spin_splitting_meV": 0, "valence_spin_splitting_coefficient_α_eV_Å": 0, "conduction_spin_splitting_meV": 0, "conduction_spin_splitting_coefficient_α_eV_Å": 0}, "structure": {"cell": {"a": 7.571, "b": 4.458, "c": 7.746, "beta": 116.61}, "sites": [["La", "2e", 0.1643, 0.25, 0.3326], ["Br", "2e", 0.1259, 0.25, 0.9106], ["Br", "2e", 0.5724, 0.25, 0.7071], ["Cl", "2e", 0.8167, 0.25, 0.4116]], "relaxed_in": "r²SCAN+rVV10", "starting_structure": "a calculated one from the Open Quantum Materials Database"}, "ground_state": {"method": "r²SCAN+rVV10", "program": "dft", "energy_above_hull_meV_per_atom": 0, "magnetic_order": "none"}, "notes_on_the_results": {"notes": ["Without the coupling, neither edge is a threefold level that lies clear of the other bands, so no split-off energy is given."]}, "run_times": {"this_property": ["r²SCAN single point, 2 runs (8 atoms): 5 s (45 k-points) and 8 s (180 k-points) on 4 vCPUs (AMD EPYC).", "r²SCAN single point with band energies, 2 runs (8 atoms, 45 k-points): 6 s (bands at 24 k-points) and 8 s (bands at 95 k-points) on 4 vCPUs (AMD EPYC).", "r²SCAN+SOC single point with band energies (8 atoms, 45 k-points, with a search for the band edges over many further k-points): 9 s on 16 vCPUs (AMD EPYC).", "Together these used 4.2 vCPU-minutes."]}}